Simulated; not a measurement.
{"formula": "SrPdSn2Si", "space_group": "I4mm", "property": "optical response and colour of a metal", "method": {"name": "r²SCAN", "program": "dft", "known_error": "In our tests on 21 metals, its reflectance near 633 nm missed the measured one by 4 percentage points in the median, but by 19 to 28 in copper, TiN and AuAl₂, and in an earlier test by 38 in VN."}, "notes": ["The spectrum is that of independent particles, without local fields or spin–orbit coupling. The free electrons' damping isn't calculated, but taken as 0.1 eV. The transitions between bands are smeared by 0.1 eV, and their lifetimes, which would smooth peaks and dips, are left out.", "A reflectance is a flat surface's at normal incidence, and the colour is that of its mirror reflection in daylight. They and ε are means over polarisations. The film is free-standing and has that mean ε, and the sunlight is AM1.5G. The sphere is far smaller than the wavelength, and a value for a range is a mean over photon energy.", "The lowest plasmon is taken as the first energy at which ε₁ rises through zero with an ε₂ under 2, or under 5 if that zero is sharp. The strongest peak of energy loss can lie far higher. Over 8 eV ε₁ often grazes zero, so the plasmon can be many eV wide, and another zero could have counted. Its energy hasn't been tested against measurement."], "structure": {"cell": {"a": 4.648, "c": 10.865}, "sites": [["Sr", "2a", 0, 0, 0], ["Pd", "2a", 0, 0, 0.3723], ["Sn", "4b", 0, 0.5, 0.2441], ["Si", "2a", 0, 0, 0.5887]], "relaxed_in": "r²SCAN", "starting_structure": "a calculated one from the Open Quantum Materials Database"}, "values": {"unscreened_plasma_energy_of_free_electrons_eV": 4.43, "least_unscreened_plasma_energy_over_polarisations_eV": 3.98, "polarisation_of_plasmon_and_onset": "across c", "lowest_plasmon_eV": 12.76, "interband_onset_eV": null, "reflectance_percent": {"450 nm": 59, "550 nm": 54, "633 nm": 51, "650 nm": 50}, "permittivity_at_633_nm": {"ε1": 7.1, "ε2": 19}, "interband_ε2": {"0.5 eV": 68, "0.75 eV": 47, "1 eV": 37, "1.25 eV": 16, "1.5 eV": 12, "2 eV": 20, "3 eV": 17, "5 eV": 5.1}, "colour_CIELAB": {"L*": 78, "a*": -1, "b*": -5, "C*": 5}, "sunlight_absorbed_by_an_opaque_piece_percent": 41, "daylight_through_a_10_nm_film_percent": 20, "width_of_hyperbolic_range_eV": 0.0, "absorption_of_a_small_sphere_in_water_um2_per_um3": {"400 to 700 nm": 12, "700 to 1350 nm": 6.3}, "mean_interband_ε2_from_800_to_2500_nm": 34}, "ground_state": {"method": "r²SCAN", "program": "dft", "energy_above_hull_meV_per_atom": 32, "magnetic_order": "none"}, "notes_on_the_results": {"notes": ["The free electrons' plasma energy is 4.43 eV (4.6 across c and 4.0 along c). The plasmon is given for light polarised across c, where the crystal conducts best. That polarisation's ε₁ first rises through zero at 1.85 eV, but with an ε₂ of 17 that is too damped to count as a plasmon. The lowest zero that is sharp, or has little loss, is the plasmon at 12.76 eV.", "Up to 8 eV, the mean ε₂ of the transitions between bands has a local peak of 22 at 2.3 eV. For light polarised across c, the ε₂ of the transitions between bands is already over 1 at 0.3 eV, the lowest energy that is looked at, so no onset is given. A clear window, in which it stays under 1 just above the plasmon, is looked for only where the plasmon lies under 5 eV.", "The absorption of a small sphere of it in water has no strong, clear peak between 0.5 and 5 eV, but rises to 104 μm² per μm³ by 5 eV. The sphere's plasmon needs ε₁ near −3.5 and a small ε₂.", "From 1.14 eV to 1.85 eV, ε₁ is negative for one polarisation and positive for another, and that is the widest of several such stretches. But to count as hyperbolic it has to be larger in size than ε₂ in both, and no such range is 0.05 eV wide. Within that stretch it comes nearest at 1.40 eV, where ε is −13 + 15i across c and 7.0 + 8.6i along c."]}, "run_times": {"this_property": ["r²SCAN single point with independent-particle optics (5 atoms, 512 k-points, 75 bands, k·p interpolation between the k-points): 60 s on 4 vCPUs (AMD EPYC)."]}}